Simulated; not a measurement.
{"material": "A free film of wurtzite (P6₃mc) GaN with (11-20) faces, 5 layers of cations thick, at its crystal's own lattice, bare", "series": ["A free film of wurtzite (P6₃mc) GaN with (11-20) faces, at its crystal's own lattice, bare. What changes is the thickness.", "A free film of a compound in the phase wurtzite (P6₃mc) with (11-20) faces, 5 layers of cations thick, at its crystal's own lattice, bare. What changes is the compound."], "method": "Plane-wave PAW DFT in VASP 6.6.1, with static nuclei and a 600 eV cutoff, on a neutral periodic film of Ga10N10 with 14 Å of vacuum and a dipole correction. It was cut from the crystal's r²SCAN+rVV10 structure (indexed on a cell of 3.185, 3.185 and 5.188 Å at 90.0°, 90.0° and 120.0°), with a face of 5.188 × 5.516 Å at 90.0°. Energies are on a 2×3 k-mesh that is shifted off Γ. Levels are on a 4×4 one with Γ, which can miss a band's edge, and so are HSE06's energies, as differences from r²SCAN+rVV10's. One-shot HSE06 is HSE06's energy and levels on r²SCAN+rVV10's orbitals, without self-consistency. There is no vibrational energy, substrate or electrode. The learned potential PET-MAD, with an electrostatic term of ours, relaxed 183 arrangements of a face on 1 cut between the layers of cations, with the inside held, and then 10 whole films. With its steps, r²SCAN+rVV10 relaxed 1 structure. No larger cell was searched, and no other phase unless the film fell into it. Every atom was free, with no symmetry. The other functionals' values are single points on that structure and on its crystal's. By our own marks, a film keeps its phase if at most a twentieth of its middle layers' bonds break, as few are new, and as vectors they lie within 0.28 Å of the crystal's on average. A bond that moves by over 1.2 Å counts as broken.", "known_errors": ["r²SCAN+rVV10's bare surface energies, as means over Wulff shapes, against 17 measured on oxides, nearly all by calorimetry on powders: 28% off on average (our mark is 25%), and 7 are too large in size; the changes between them are 79% off (mark 50%), and 37 of 49 go the right way. This missed our marks. The measurements disagree too: monoclinic ZrO2 has 3.45 J/m² by its heat of solution (Radha et al., 2009), and 1.93 by that of adsorbing water (Drazin and Castro, 2015).", "r²SCAN+rVV10's shifts of the outer atoms, against 18 from diffraction on TiO2, Al2O3, MgO and ZnO: 64% off on average (our mark is 40%), and 12 are too large in size; 16 of 18 have the right sign. This missed our marks.", "The crystals' ionisation energies in HSE06, one-shot or self-consistent, against 9 from photoemission on oxides and GaN: 7% off on average (our mark is 10%), and 3 are too large in size; the changes between them are 71% off (mark 50%), and 24 of 27 go the right way. This missed our marks.", "A search with twice the effort, from another seed, found a lower form, by over 0.02 J/m², in 0 of 40 bare films that keep their phase. The largest gain was 0.00 J/m², or 0% of their mean surface energy.", "The records give the forms so found, but a film with no such start may have missed as much.", "In PBEsol, Quantum ESPRESSO's energies for each area differ from VASP's by 1.1% on average, in 82 of our bare films.", "On average over the 22 of our bare GaN films that had both, one-shot HSE06 differs from self-consistent HSE06 by 0.2% in the energy for each area, +0.15 eV (+2.4%) in the ionisation energy and -0.00 eV (-0.1%) in the gap."], "thickness_at_the_crystal's_density_nm": 0.8, "r²SCAN+rVV10_phase": "Of the 24 bonds that its middle has as cut, it has broken 0, and it has made 0 new. As vectors they lie 0.08 Å from the crystal's. The coordination there is 4.0. So it keeps its phase.", "energies": {"about": "The film's energy over that of its crystal, for the area of its two faces, so it's their mean.", "surface_energy_J_per_m2": {"r²SCAN+rVV10": 2.193, "r²SCAN": 1.971, "PBEsol": 1.872, "LDA": 2.051, "one-shot HSE06": 1.881, "HSE06": 1.876, "spread_as_percent_of_the_main_value": 15}, "the_compound's_usual_phase": "wurtzite (P6₃mc)", "the_film's_energy_over_that_phase's_crystal_meV_per_cation": {"r²SCAN+rVV10": 783.4, "r²SCAN": 704.0, "PBEsol": 668.7, "LDA": 732.9, "one-shot HSE06": 672.0, "HSE06": 670.0}}, "r²SCAN+rVV10_stress": {"about": "The film's stress beyond its crystal's, as the mean of its two faces. It's positive where a face would shrink, and x is along the cell's first axis.", "surface_stress_N_per_m": {"xx": -0.74, "yy": -0.63, "xy": 0.0}}, "r²SCAN+rVV10_polarisation": {"cations'_mean_shift_against_the_anions_along_x_y_and_the_normal_A": {"in_the_crystal": [0.64, 0.0, 0.0], "in_the_film's_middle": [0.642, 0.0, 0.0]}, "about_that_shift": "The film's is the crystal's, plus the mean change in each middle cation's offset from the centre of the 5 anions that are its nearest in the unstrained crystal.", "that_shift_in_the_middle_along_the_crystal's_as_percent_of_it": 100}, "levels_eV": {"the_top's_vacuum_over_the_bottom's": {"r²SCAN+rVV10": 0.0, "r²SCAN": 0.0, "PBEsol": 0.0, "LDA": 0.0, "HSE06": 0.0}, "about_the_edges": "Against the vacuum beside each face. The film's own edges are its last filled and first empty levels, wherever in the film they lie. The crystal's edges are those of the bulk, placed by the mean potential at the middle layers' cations, so they leave out surface states and confinement.", "the_film's_own_edges": {"r²SCAN+rVV10": {"top": {"ionisation_energy": 6.05, "electron_affinity": 4.02}, "bottom": {"ionisation_energy": 6.06, "electron_affinity": 4.02}, "gap": 2.03}, "one-shot HSE06": {"top": {"ionisation_energy": 6.63, "electron_affinity": 3.7}, "bottom": {"ionisation_energy": 6.64, "electron_affinity": 3.71}, "gap": 2.93}, "HSE06": {"top": {"ionisation_energy": 6.49, "electron_affinity": 3.56}, "bottom": {"ionisation_energy": 6.49, "electron_affinity": 3.57}, "gap": 2.93}}, "the_crystal's_edges": {"r²SCAN+rVV10": {"top": {"ionisation_energy": 6.2, "electron_affinity": 3.91}, "bottom": {"ionisation_energy": 6.2, "electron_affinity": 3.92}, "gap": 2.28}, "one-shot HSE06": {"top": {"ionisation_energy": 6.74, "electron_affinity": 3.59}, "bottom": {"ionisation_energy": 6.75, "electron_affinity": 3.59}, "gap": 3.16}, "HSE06": {"top": {"ionisation_energy": 6.59, "electron_affinity": 3.4}, "bottom": {"ionisation_energy": 6.6, "electron_affinity": 3.41}, "gap": 3.19}}}, "r²SCAN+rVV10_structure": {"about": "Coordinations are Hoppe's effective ones, with their weighted bond lengths. An anion's charge is Bader's, with its hydrogens'. A face's anions are those down to 1.2 Å under its outer layer of cations.", "space_group_within_0.05_A": "Pmc2_1", "its_cut_leaves_two_like_faces": true, "the_crystal": {"coordination": 4.0, "bond_A": 1.949, "bader_charge_e": 1.62, "anions": ["2 N on 4 cations at 1.95 Å, -1.62 e"]}, "layers_of_cations_from_the_top": {"coordination": [3.0, 4.0, 4.0, 4.0, 3.0], "bond_A": [1.869, 1.945, 1.961, 1.945, 1.869], "bader_charge_e": [1.52, 1.62, 1.6, 1.62, 1.52]}, "spacings_between_them_A": [1.346, 1.638, 1.638, 1.345], "their_changes_from_the_crystal's_percent": [-15.5, 2.9, 2.9, -15.5], "each_face's_anions_and_any_foreign_ones_inside": {"top": ["2 N on 3 cations at 1.87 Å, -1.53 e"], "bottom": ["2 N on 3 cations at 1.87 Å, -1.53 e"]}, "cell_A": [[5.188, 0.0, 0.0], [0.0, 5.516, 0.0], [0.0, 0.0, 20.4]], "fractional_positions": {"N": "0.3714 0.3299 0.6568; 0.8714 0.6694 0.6568; 0.3729 0.8331 0.5787; 0.8729 0.1662 0.5787; 0.3762 0.3294 0.5000; 0.8762 0.6698 0.5000; 0.3730 0.8331 0.4214; 0.8730 0.1661 0.4213; 0.3714 0.3299 0.3432; 0.8714 0.6694 0.3432", "Ga": "0.5217 0.6330 0.6463; 0.0217 0.3663 0.6462; 0.4966 0.1638 0.5803; 0.9966 0.8355 0.5803; 0.4986 0.6645 0.5000; 0.9987 0.3347 0.5000; 0.4966 0.1638 0.4197; 0.9966 0.8354 0.4197; 0.5217 0.6330 0.3538; 0.0217 0.3663 0.3538"}}, "run_times": ["a crystal's r²SCAN+rVV10 relaxation in VASP, with steps from PET-MAD (4 atoms): 391 s on 8 vCPUs (AMD EPYC).", "a search of the faces with the learned potential PET-MAD, 2 runs (20 atoms): 82 to 123 s each on 16 vCPUs (Intel Xeon).", "a film's r²SCAN+rVV10 relaxation in VASP, with steps from PET-MAD (20 atoms): 279 s on 16 vCPUs (AMD EPYC).", "a film's single points in VASP, in r²SCAN+rVV10, r²SCAN, PBEsol and the LDA, with Bader's charges by critic2 (20 atoms): 403 s on 16 vCPUs (AMD EPYC).", "a film's one-shot HSE06 single point in VASP, after one in r²SCAN+rVV10 (20 atoms): 467 s on 16 vCPUs (AMD EPYC).", "a film's HSE06 single point in VASP, after one in r²SCAN+rVV10 (20 atoms): 2,677 s on 32 vCPUs (Intel Xeon).", "a crystal's single points in VASP, in r²SCAN+rVV10, r²SCAN, PBEsol and the LDA, with Bader's charges by critic2, 2 runs (4 atoms): 211 to 286 s each on 8 vCPUs (AMD EPYC).", "a crystal's one-shot HSE06 single point in VASP, after one in r²SCAN+rVV10, 2 runs (4 atoms): 320 to 599 s each on 8 vCPUs (AMD EPYC).", "a crystal's HSE06 single point in VASP, after one in r²SCAN+rVV10, 2 runs (4 atoms): 1,666 to 2,224 s each on 32 vCPUs (AMD EPYC)."]}